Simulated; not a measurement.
{"formula": "BaSeS2", "space_group": "P-42_1m", "property": "electric field gradients and quadrupole couplings", "method": {"name": "r²SCAN+rVV10", "program": "dft", "known_error": "In our tests on 74 crystals, 83 quadrupole couplings of various elements lay typically 10% from the measured ones, and within 25% four times in five, though small ones can be far off."}, "notes": ["The gradients are for atoms at rest. Vzz is the tensor's principal value of largest size. A coupling is the size of eQVzz/h, for the isotope's tabulated quadrupole moment Q (Stone, IAEA, INDC(NDS)-0833, 2021).", "The remaining notes are on the crystal's structure and ground state.", "The gap in r²SCAN+rVV10 is typically 20 to 30% too narrow, by our tests."], "values": {"sites": {"Ba": {"Vzz_1e21_V_per_m2": -1.5, "asymmetry": 0.0, "isotope": "137Ba", "quadrupole_coupling_size_MHz": 8.54, "highest_NQR_line_MHz": 4.27}, "Se": {"Vzz_1e21_V_per_m2": -58.7, "asymmetry": 0.41}, "S": {"Vzz_1e21_V_per_m2": 24.0, "asymmetry": 0.15, "Vzz_axis": "towards a neighbouring Se", "isotope": "33S", "quadrupole_coupling_size_MHz": 40.3, "highest_NQR_line_MHz": 20.2}}}, "structure": {"cell": {"a": 7.051, "c": 4.088}, "sites": [["Ba", "2a", 0, 0, 0], ["Se", "2c", 0, 0.5, 0.1783], ["S", "4e", 0.1855, 0.6855, 0.4838]], "relaxed_in": "r²SCAN+rVV10", "starting_structure": "a calculated one from the Open Quantum Materials Database"}, "ground_state": {"method": "r²SCAN+rVV10", "program": "dft", "energy_above_hull_meV_per_atom": 0, "magnetic_order": "none"}, "notes_on_the_results": {"notes": ["Among the atoms of S, Vzz lies along 4 different directions.", "By Löwdin's projections, S's p orbital along the axis of Vzz holds 1.10 electrons, and the two across it 1.71 each on average. These counts move charge from anions to cations, so they compare only between sites with like neighbours, and to about 0.03 electron. In our tests such counts followed large changes of a gradient, but not always those of about 10%."]}, "run_times": {"this_property": ["r²SCAN+rVV10 single point with electric field gradients (8 atoms, 180 k-points): 11 s on 4 vCPUs (AMD EPYC).", "r²SCAN+rVV10 single point (8 atoms, 180 k-points): 12 s on 4 vCPUs (AMD EPYC).", "Together these used 92 vCPU-seconds."]}}